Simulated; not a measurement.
{"formula": "PbTiO3", "space_group": "P4mm", "property": "a dopant's or impurity's charge states, levels and formation energy", "of": {"defect": "Na on Pb's site"}, "series": ["Guests on Pb's site in PbTiO3 (P4mm)", "Na on Pb's site in different crystals"], "results": {"r²SCAN": {"method": {"name": "r²SCAN supercell at one k-point, searched from several starting structures in PBEsol, corrected for its size, and set against HSE06's band edges, with the energies of the states that are stable or nearly so from a larger supercell of 115 atoms", "program": "VASP 6.6.1 for the supercells and the alignment of the band edges, and our DFT code for the host's permittivities, gap in HSE06 and competing phases, with our own scripts for the search, the relaxations and the size correction", "known_error": "As it's run here, 23 levels of single acceptors were 0.20 eV from measured ones on average, or 48% of their mean depth, and mostly too deep. It gave no value for 1 more, which may be the harder ones. The tests of the method as it's run here weren't blind: the calculation, and our rules for which values count, were refined after results on those cases had been seen, though nothing was fitted to them. With earlier builds and no larger supercell, a blind test missed our pass mark on 15 acceptors, whose depths were 0.20 eV from measured ones on average (75% of the mean depth), and mostly too large. Formation energies were checked only for 8 interstitial 3d metals in Si, and were 0.43 eV (16%) from measured ones on average, and mostly too low.", "formation_energies": "They are VASP's, all raised by 0.01 eV, which is our DFT code's difference from it on single points at a charge of −1, each with its own elements. That is because VASP's PAW files here are lighter."}, "values": {"host_band_gap_in_HSE06_eV": 3.06, "stable_charges": [0, -1], "transition_levels": [{"charges": "0/-1", "rests_on": "a hydrogen-like model with r²SCAN's band mass", "above_valence_band_eV": 0.01, "below_conduction_band_eV": 3.05, "kind": "shallow acceptor"}], "formation_energy_with_fermi_level_at_valence_band_top_eV": {"0": 1.31, "-1": 1.31}, "formation_energy_with_fermi_level_in_mid_gap_eV": -0.21, "growth_for_these_energies": {"favours_the_defect": "most", "chemical_potentials_from_elements_at_0_K_eV": {"Na": -2.38, "Pb": -1.43}, "in_equilibrium_with": ["O₂ gas at 1000 K and 1 bar", "solid Na₈Ti₅O₁₄ from the Materials Project", "solid Na₄Ti₅O₁₂ from the Materials Project"]}}, "bader_charges": {"method": "Bader's partition of r²SCAN's density in our DFT code, on VASP's structures and spins, in units of e. They are usually much smaller than formal charges.", "by_the_cell's_charge": {"−1": {"guest": 0.9, "atom_that_it_replaces": 1.43, "nearest_neighbours": [{"element": "O", "count": 8, "mean_charge": -1.23, "in_the_perfect_crystal": -1.22}]}}}, "second_code": {"method": "Our DFT code repeated the stable states in r²SCAN as single points on VASP's structures and spins, with its own PAW files and its own energies of the elements. It then searched each for a lower electronic state, with the spin free and the atoms held. The structures, the band edges, any change in a larger supercell and any hydrogen-like estimate are taken from the first calculation, so those aren't checked.", "formation_energy_from_the_elements_in_mid_gap": {"VASP_eV": -1.17, "dft_eV": -1.16, "difference_as_percent": 0.6}, "search_by_charge": {"−1": "It found no state more than 0.05 eV lower."}}}, "HSE06": {"method": {"name": "HSE06 supercell at one k-point, with the atoms relaxed from where r²SCAN left them after a search in PBEsol, and corrected for its size, with r²SCAN's changes of energy in a larger supercell of 115 atoms", "program": "Our DFT code, after the semilocal runs in VASP 6.6.1, with our own scripts for the search, the relaxations and the size correction", "known_error": "As it's run here, 22 levels of single acceptors were 0.12 eV from measured ones on average, or 29% of their mean depth. It gave no value for 2 more, which may be the harder ones. The tests of the method as it's run here weren't blind: the calculation, and our rules for which values count, were refined after results on those cases had been seen, though nothing was fitted to them."}, "values": {"host_band_gap_eV": 3.12, "stable_charges": [0, -1], "transition_levels": [{"charges": "0/-1", "rests_on": "a hydrogen-like model with r²SCAN's band mass", "above_valence_band_eV": 0.0, "below_conduction_band_eV": 3.12, "kind": "shallow acceptor"}]}}, "DD-RSH-CAM": {"method": {"name": "DD-RSH-CAM supercell at one k-point, with the atoms relaxed from where r²SCAN left them after a search in PBEsol, and corrected for its size, with r²SCAN's changes of energy in a larger supercell of 115 atoms", "program": "Our DFT code, after the semilocal runs in VASP 6.6.1, with our own scripts for the search, the relaxations and the size correction", "known_error": "As it's run here, 20 levels of single acceptors were 0.53 eV from measured ones on average, or 122% of their mean depth, and mostly too deep. We count that as a miss. It gave no value for 4 more, which may be the harder ones. The tests of the method as it's run here weren't blind: the calculation, and our rules for which values count, were refined after results on those cases had been seen, though nothing was fitted to them."}, "values": {"host_band_gap_eV": 3.86, "stable_charges": [1, -1], "further_charges_may_be_stable": true, "transition_levels": [{"charges": "+1/-1", "above_valence_band_eV": 0.06, "below_conduction_band_eV": 3.8}]}}}, "agreement": "The functionals r²SCAN, HSE06 and DD-RSH-CAM agree that this defect can turn negative (an acceptor level), but not on whether it can also turn positive (a donor level): in r²SCAN and HSE06 it is stable at a charge of 0 and −1; in DD-RSH-CAM at +1 and −1. A level counts here however deep it is, and needn't dope the crystal. Further charges may be stable in DD-RSH-CAM. The one level that can be compared is (0/−1): r²SCAN and HSE06 make it shallow by the same hydrogen-like model, and differ by under 1% of the gap. These results aren't independent: the hybrids start from r²SCAN's structures and spins, or from each other's, and try no other charge, and r²SCAN takes HSE06's band edges.", "formation_energy_from_the_elements_in_mid_gap": {"about": "The guest comes from its element at 0 K, and any atom that it replaces returns to its own, so no compound limits their chemical potentials. The Fermi level is in the middle of HSE06's gap, and each method has its own lowest charge there. The elements have r²SCAN's structures and magnetic orders in each method, but for weak moments and moves worth under 0.05 eV, and any change that r²SCAN found in a larger supercell is added in each. Unless it's noted otherwise, the r²SCAN and rev-vdW-DF2 values are VASP's, shifted by our DFT code's difference from it on single points in r²SCAN. The HSE06 value comes from the same code and supercells as its levels, with no dispersion forces. The rev-vdW-DF2 value comes from single points in VASP on r²SCAN's structures and spins, at each charge within 0.5 eV of the lowest in r²SCAN. HSE06's and rev-vdW-DF2's formation energies haven't been checked against measurements.", "r²SCAN": {"program": "VASP, shifted towards our DFT code", "charge": -1, "energy_eV": -1.16}, "HSE06": {"program": "our DFT code", "charge": -1, "energy_eV": -1.31, "by_charge_with_fermi_level_at_valence_band_top_eV": {"−1": 0.25}}, "rev-vdW-DF2": {"program": "VASP, shifted towards our DFT code", "charge": -1, "energy_eV": -1.1}, "agreement": {"on_the_sign": "they agree", "spread_eV": 0.21, "spread_as_percent_of_the_mean_size": 18}}, "explaining_quantities": {"about": "These are for the first supercell, and the charges that came out stable, except those whose energy is only an estimate. Each functional relaxes from the last one's structure, and stops once it's predicted to gain under 8 meV more (16 in r²SCAN, after its first step), so distances may be a few hundredths of an Å off its own minimum, or still the last one's. One k-point can split bonds that should be equal, by as much as 6% for a soft centre in a narrow gap, and so a splitting of that size doesn't show a real distortion. A guest's move off its site may be false too. Orbitals are Kohn–Sham ones at the supercell's one k-point, which misses the band edges, and count from that functional's own valence-band top with no correction for the cell's charge, so they aren't transition levels. The nearest atoms needn't all be bonded.", "host_band_edges_on_r²SCAN's_structure_with_the_mean_potentials_aligned": {"r²SCAN": {"valence_band_top_eV": 0.0, "conduction_band_bottom_eV": 2.14}, "HSE06": {"valence_band_top_eV": -0.37, "conduction_band_bottom_eV": 2.69}}, "host_static_permittivity_in_r²SCAN_principal_values": [16.8, 52.2, 52.2], "r²SCAN": {"moments_and_shares": "within VASP's atomic spheres", "nearest_atoms_of_the_replaced_atom_Å": {"O": [2.48, 2.49, 2.49, 2.49, 2.8, 2.8, 2.81, 2.81]}, "by_charge": {"-1": {"no_atom_moved_in_this_functional": true, "nearest_atoms_Å": {"O": [2.44, 2.45, 2.45, 2.46, 2.81, 2.81, 2.82, 2.83]}, "guest_off_its_site_Å": 0.17, "largest_move_of_a_host_atom_Å": 0.07, "the_cell's_moment_μB": 0, "highest_filled_orbital": {"eV": -0.5, "percent_on_the_guest": 0}, "lowest_empty_orbital": {"eV": 2.15, "percent_on_the_guest": 0}}}}, "HSE06": {"moments_and_shares": "Hirshfeld's and Voronoi's, in our DFT code", "nearest_atoms_of_the_replaced_atom_Å": {"O": [2.46, 2.46, 2.46, 2.46, 2.82, 2.82, 2.82, 2.82]}, "by_charge": {"-1": {"nearest_atoms_Å": {"O": [2.42, 2.43, 2.43, 2.44, 2.81, 2.82, 2.83, 2.83]}, "guest_off_its_site_Å": 0.14, "largest_move_of_a_host_atom_Å": 0.07, "the_cell's_moment_μB": 0, "highest_filled_orbital": {"eV": -0.55, "percent_on_the_guest": 0}, "lowest_empty_orbital": {"eV": 3.15, "percent_on_the_guest": 0}}}}, "DD-RSH-CAM": {"moments_and_shares": "Hirshfeld's and Voronoi's, in our DFT code", "nearest_atoms_of_the_replaced_atom_Å": {"O": [2.45, 2.45, 2.45, 2.45, 2.83, 2.83, 2.83, 2.83]}, "by_charge": {"+1": {"nearest_atoms_Å": {"O": [2.39, 2.46, 2.47, 2.6, 2.63, 2.79, 2.83, 2.85]}, "guest_off_its_site_Å": 0.16, "largest_move_of_a_host_atom_Å": 1.36, "the_cell's_moment_μB": 0, "highest_filled_orbital": {"eV": -0.57, "percent_on_the_guest": 0}, "lowest_empty_orbital": {"eV": 3.81, "percent_on_the_guest": 0}}, "-1": {"nearest_atoms_Å": {"O": [2.41, 2.42, 2.42, 2.42, 2.83, 2.84, 2.84, 2.85]}, "guest_off_its_site_Å": 0.16, "largest_move_of_a_host_atom_Å": 0.07, "the_cell's_moment_μB": 0, "highest_filled_orbital": {"eV": -0.54, "percent_on_the_guest": 0}, "lowest_empty_orbital": {"eV": 3.88, "percent_on_the_guest": 0}}}}}, "structure": {"host": {"relaxed_in": "r²SCAN", "relaxed_by": "our DFT code", "cell": {"a": 3.842, "c": 4.483}, "sites": [["Pb", "1a", 0, 0, 0], ["Ti", "1b", 0.5, 0.5, 0.4515], ["O", "1b", 0.5, 0.5, 0.8398], ["O", "2c", 0.5, 0, 0.3487]], "starting_structure": "a measured one from the Crystallography Open Database"}, "defect_in_r²SCAN": {"supercell_vectors_Å": [[7.685, -3.842, 4.483], [3.842, 7.685, -4.483], [-3.842, 7.685, 4.483]], "the_16_nearest_atoms_from_the_guest_by_charge_Å": {"-1": [["O", 0.0, 1.95, 1.46], ["O", 1.96, 0.0, 1.47], ["O", -1.96, 0.0, 1.47], ["O", 0.0, -1.96, 1.47], ["O", -1.9, 1.9, -0.85], ["O", -1.88, -1.91, -0.86], ["O", 1.91, 1.9, -0.85], ["O", 1.91, -1.9, -0.86], ["Ti", 1.9, 1.89, 1.86], ["Ti", -1.89, 1.9, 1.87], ["Ti", -1.89, -1.89, 1.87], ["Ti", 1.9, -1.9, 1.88], ["O", 0.0, 1.91, -3.09], ["O", -1.92, -0.01, -3.08], ["O", 1.92, -0.01, -3.09], ["O", 0.01, -1.92, -3.08]]}}}, "notes": {"on all the methods": ["Charges from +1 to −1 were calculated, in a supercell of 60 atoms whose images lie 9.7 Å apart. There, at one mean-value k-point, away from Γ, VASP relaxed 26 defect structures with PBEsol, and then, with r²SCAN, the best at each charge that the defect held. A relaxation stops, often at its first step in the second functional, once it is predicted to gain under 4 meV more in the first or 8 meV in the second (16 after its first step), and that gain is counted. One that runs out of steps may have up to 50 meV left. The size correction (after Kumagai and Oba) uses a static permittivity of 17 to 52 by axis. Of the structures in PBEsol, 4 began from random distortions, at a charge of −1. Where PBEsol left other forms near the best there, the lowest few were relaxed in r²SCAN too. Next, one in PBEsol began from the best structure of a nearby charge. Last, at +1, ten in PBEsol began with two of the host's O atoms joined, which led to a lower state at a charge of +1. That stage, with its finds carried to nearby charges, lowered the first supercell's own state by 0.19 eV at +1.", "Only the nearest neighbours are listed, so longer bonds may be left out.", "Every value leaves out spin–orbit coupling, which in r²SCAN narrows the host's gap by 0.02 eV (1%).", "The host was relaxed with its symmetry kept. On a coarser k-mesh that both codes took, VASP's gap with the supercell's PAW files differs from our DFT code's in HSE06 by −0.065 eV (−2.1%), and in DD-RSH-CAM by −0.062 eV (−1.7%). The conduction-band bottom is set by our DFT code's gap, so depths below it from VASP's cells would change by as much against VASP's own.", "DD-RSH-CAM's share of exact exchange comes from the electronic permittivity in r²SCAN, and wasn't made self-consistent. Fitted to the screening in the random-phase approximation on r²SCAN's bands, its inverse range is 1.40 Å⁻¹.", "The search can still miss a lower structure. In 91 settled defects of a random sample, twelve further random starting structures at each charge that they held lowered the least energy at some Fermi level by over 0.1 eV in 11, in r²SCAN's first supercell. The median of those falls was 0.4 eV (17% of the gap), and the largest 1.9 eV. Counting unstable charges too, 27 of 424 states fell by over 0.1 eV. This record's values include no such further random structures.", "At a charge of +1, the search's last stage replaced its earlier state, for a gain of under 0.5 eV. That earlier state could still be the lower in a larger supercell or a hybrid.", "To scale any error here, 0.1 eV is 3.3% of this crystal's gap in HSE06. The tests and other runs of ours that the methods' notes cite mostly used earlier builds of the programs."], "on r²SCAN": ["Aligned by the mean electrostatic potential, HSE06's valence-band top lies 0.37 eV below r²SCAN's, and its conduction-band bottom 0.55 eV above r²SCAN's, whose gap is 2.14 eV with the supercell's settings. Unless it is said below, a deep level stays put while those edges move, so its depth changes by that edge's shift.", "With r²SCAN, VASP also relaxed the states that are stable or nearly so in a larger supercell, of 115 atoms whose images lie 12.2 Å apart, and corrected them likewise. That changed their energies by −0.05 eV at −1. The results include those changes, while the structures are the first cell's. Any other charge takes the change of the nearest one that was repeated. Counting from the valence-band top, the first cell alone gave (0/−1) shallow, under 0.01 eV from the valence-band top by a hydrogen-like model.", "The level (0/−1) is shallow: no deeper state of its hole was found by a search that began in PBEsol, and a hydrogen-like model with a calculated band mass of 0.55 free-electron masses binds it by under 0.01 eV.", "At a charge of −1, it has 8 O at 2.44 to 2.83 Å, where Pb had 8 O at 2.48 to 2.81 Å.", "With the Fermi level at the valence-band top, the formation energy is 2.14 eV at a charge of +1. By these runs that charge is never stable, and in a larger cell the defect may not keep it.", "O₂ is taken as no richer than at 1000 K and 1 bar, and all else is at 0 K. With the Fermi level less than 1.74 eV below the conduction-band bottom its energy is below zero, so it would form until it had pushed the Fermi level back.", "In such a compound of Pb and Ti, HSE06's gap may be too wide as well as too narrow, and the levels' depths err with it. The edges' error also passes into the formation energies of charged states, and of those with a shallow or localised carrier.", "The chemical potentials rest on energies at 0 K in r²SCAN, by our DFT code, of the elements, the host and any competing phases, each relaxed within its symmetry and searched for lower magnetic states in small cells. Those phases were picked from lists of known and predicted crystals by earlier calculations and learned potentials' estimates, so one may have been missed. Unmeasured cells that seem to be only the host with a little of the guest weren't counted."], "on HSE06": ["Our DFT code then relaxed the perfect cell and three of the defect's structures in HSE06, on the same lattice. The perfect cell's atoms moved by up to 0.04 Å, which gained 0.22 eV, and the defect's structures were given the same moves beforehand. The valence-band top and the gap of 3.12 eV are HSE06's by our DFT code for the crystal's own cell, whose atoms were relaxed likewise, but on a k-mesh and with its symmetry kept. That widened the gap by 0.06 eV.", "At each structure's end our DFT code searched for a lower electronic state, with the net spin free. The atoms were held in that search, so it can miss a state that is lower only once they have moved. For the states that count it found none more than 0.03 eV lower.", "With r²SCAN, VASP also relaxed the states that are stable or nearly so in a larger supercell, of 115 atoms whose images lie 12.2 Å apart, and corrected them likewise. That changed their energies by −0.05 eV at −1. HSE06 wasn't run in that cell, and its energies at those charges are given the same changes. Any other charge takes the change of the nearest one that was repeated.", "As the Fermi level rises through the gap, the defect's charge goes from 0 to −1. (0/−1) is shallow: no deeper state of its hole was found, and a hydrogen-like model with a calculated band mass of 0.55 free-electron masses binds it by under 0.01 eV. No positive state was found to be stable in the gap (though the crossing (+1/−1) lies only 0.28 eV inside the valence band).", "Counting from the valence-band top, the study from r²SCAN's energies, in HSE06's gap of 3.06 eV on r²SCAN's structure, has (0/−1) shallow, under 0.01 eV from the valence-band top by a hydrogen-like model.", "At a charge of −1, it has 8 O at 2.42 to 2.83 Å, where Pb had 8 O at 2.45 to 2.83 Å.", "At a charge of +1 it can rearrange, but the best such structure that was found misses being stable by 0.56 eV where it comes nearest: it has 8 O at 2.41 to 2.82 Å, where Pb had 8 O at 2.45 to 2.83 Å, and one O atom has moved 1.3 Å towards the defect's site, and two O have formed a bond of 1.45 Å.", "In HSE06 some of the charge is in a band at a charge of 0, so that state is left out.", "The defect's own relaxation in HSE06 gained 0.03 eV at +1 and 0.01 eV at −1.", "These further numbers aren't settled. A state at a charge of 0 isn't counted, since some of the charge is in a band. If it is counted, then by HSE06's own states, at +1, 0 and −1, (0/−1) lies 0.32 eV inside the valence band. The energy of so spread a hole depends on the cell. At its one k-point, the perfect crystal's highest filled level lies 0.53 eV below the valence-band top, and the hole gains up to 0.16 eV by exchange with itself.", "A shallow level's depth isn't the hybrid's own, since the model takes the mass and permittivity that the study in r²SCAN used. In such a compound of Pb and Ti, HSE06's gap may be too wide as well as too narrow, and the levels' depths err with it."], "on DD-RSH-CAM": ["Our DFT code then relaxed the perfect cell and three of the defect's structures in DD-RSH-CAM, on the same lattice. The perfect cell's atoms moved by up to 0.05 Å, which gained 0.43 eV, and the defect's structures were given the same moves beforehand. The valence-band top and the gap of 3.86 eV are DD-RSH-CAM's by our DFT code for the crystal's own cell, whose atoms were relaxed likewise, but on a k-mesh and with its symmetry kept. That widened the gap by 0.10 eV. DD-RSH-CAM's share of exact exchange falls from 100% at short range to 17% at long range, which is the inverse of the crystal's electronic permittivity, and is half way between at 0.3 Å. Where a band edge is made of d levels whose shell isn't full, DD-RSH-CAM's gap can be far too wide: by 1 to 3 eV in the monoxides from MnO to NiO (Liu et al., 2020, J. Phys.: Condens. Matter 32, 015502). In our tests it is 0.7 eV too wide in TiO₂, whose shell is empty, and in LiCoO₂, whose cobalt has no moment, it is 6.5 eV where HSE06 gives 4.2.", "At each structure's end our DFT code searched for a lower electronic state, with the net spin free. The atoms were held in that search, so it can miss a state that is lower only once they have moved. For the states that count it found none more than 0.03 eV lower.", "With r²SCAN, VASP also relaxed the states that are stable or nearly so in a larger supercell, of 115 atoms whose images lie 12.2 Å apart, and corrected them likewise. That changed their energies by −0.05 eV at −1. DD-RSH-CAM wasn't run in that cell, and its energies at those charges are given the same changes. Any other charge takes the change of the nearest one that was repeated.", "As the Fermi level rises through the gap, the defect's charge goes from +1 to −1. (+1/−1) lies 0.06 eV above the valence-band top and 3.80 eV below the conduction-band bottom. It takes more than one electron at once, but there the charge 0 lies 0.06 eV higher by a hydrogen-like estimate, so near that a negative U isn't shown.", "Counting from the valence-band top, the study from r²SCAN's energies, in HSE06's gap of 3.1 eV, has (0/−1) shallow, under 0.01 eV from the valence-band top by a hydrogen-like model.", "At a charge of −1, it has 8 O at 2.41 to 2.85 Å, where Pb had 8 O at 2.44 to 2.84 Å. At a charge of +1, it has 8 O at 2.39 to 2.85 Å, where Pb had 8 O at 2.44 to 2.84 Å, and one O atom has moved 1.4 Å towards the defect's site, and two O have formed a bond of 1.43 Å.", "In DD-RSH-CAM some of the charge is in a band at a charge of 0, so that state is left out.", "The defect's own relaxation in DD-RSH-CAM gained 0.07 eV at +1 and 0.01 eV at −1.", "A charge of 0 came out stable in r²SCAN, and here its energy is only an estimate, so the level that skips it may be false.", "The level (+1/−1) lies so near the valence-band top that the charge +1 may not be stable.", "This Na has no valence electron left to give once the defect's charge is −1, so at +1 the further holes are on the host's atoms."]}, "run_times": ["HSE06 single point, with a search for lower states, in our DFT code (60 atoms): 451 s on 8 vCPUs (Intel Xeon).", "HSE06 relaxation, with a search for lower states, in our DFT code, 4 runs (60 atoms): 306 to 725 s each on 8 vCPUs (AMD EPYC, Intel Xeon).", "HSE06 band edges of the host in our DFT code (5 atoms): 8 s on 16 vCPUs (AMD EPYC).", "HSE06 relaxation of the host's own cell in our DFT code (5 atoms): 46 s on 8 vCPUs (Intel Xeon).", "HSE06 band edges of the host in our DFT code (5 atoms): 23 s on 8 vCPUs (Intel Xeon).", "DD-RSH-CAM single point, with a search for lower states, in our DFT code (60 atoms): 396 s on 8 vCPUs (AMD EPYC).", "DD-RSH-CAM relaxation, with a search for lower states, in our DFT code, 4 runs (60 atoms): 291 to 1,048 s each on 8 vCPUs (AMD EPYC, Intel Xeon).", "DD-RSH-CAM band edges of the host in our DFT code (5 atoms): 13 s on 16 vCPUs (AMD EPYC).", "DD-RSH-CAM relaxation of the host's own cell in our DFT code (5 atoms): 74 s on 8 vCPUs (Intel Xeon).", "DD-RSH-CAM band edges of the host in our DFT code (5 atoms): 29 s on 8 vCPUs (AMD EPYC).", "HSE06 single point of a reference in our DFT code, 2 runs (1 atoms): 18 s each on 8 vCPUs (AMD EPYC).", "r²SCAN single point, with a search for lower states, in our DFT code, 2 runs (60 atoms): 49 to 62 s each on 8 vCPUs (Intel Xeon).", "r²SCAN single point of a reference in our DFT code, 2 runs (1 atoms): 4 s each on 8 vCPUs (AMD EPYC)."]}